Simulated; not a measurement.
{"formula": "Cu2NiSn", "space_group": "Fm-3m", "property": "relaxed structure and ground state", "method": {"name": "vdW-DF-cx", "program": "VASP 6.6.1", "in_general": "The crystal is relaxed with density functional theory in VASP, a plane-wave PAW code, using vdW-DF-cx, a nonlocal van der Waals functional, with spin. DFT starts from a learned potential's guess (PET-MAD or PET-OMat) where that lies near the starting structure, and from the starting structure too where the guess goes far. A few collinear magnetic orders are tried wherever a moment survives, and the relaxation keeps the starting symmetry unless such an order lowers it. All this is at 0 K, for perfectly ordered crystals, without zero-point energy, spin–orbit coupling or a Hubbard U. VASP gives the energies, forces and stresses, and our own optimiser moves the atoms and the cell, with the stress corrected for the finite cutoff."}, "values": {"volume_Å3_per_atom": 13.47, "density_g_per_cm3": 9.39, "formation_energy_eV_per_atom": 0.023, "band_gap_eV": 0.0, "magnetic_order": "none"}, "structure": {"cell": {"a": 5.995}, "sites": [["Cu", "8c", 0.25, 0.25, 0.25], ["Ni", "4a", 0, 0, 0], ["Sn", "4b", 0.5, 0.5, 0.5]], "relaxed_in": "vdW-DF-cx", "starting_structure": "a calculated one from the Materials Project", "before_relaxation": {"space_group": "Fm-3m", "cell": {"a": 6.051}, "sites": [["Cu", "8c", 0.25, 0.25, 0.25], ["Ni", "4a", 0, 0, 0], ["Sn", "4b", 0.5, 0.5, 0.5]]}}, "notes_on_the_results": {"notes": ["Relaxed Cu₂NiSn: space group Fm-3m, 4 atoms in the primitive cell, 13.47 Å³ per atom, 9.39 g/cm³", "Neighbours: Cu has 4 Ni at 2.60 Å, 4 Sn at 2.60 Å and 6 Cu at 3.00 Å. Ni has 8 Cu at 2.60 Å and 6 Sn at 3.00 Å. Sn has 8 Cu at 2.60 Å and 6 Ni at 3.00 Å.", "Formation energy: 0.023 eV per atom, from fcc Cu (space group Fm-3m), ferromagnetic fcc Ni (space group Fm-3m) and white Sn (space group I4_1/amd; vdW-DF-cx puts this form 56 meV per atom lower than grey Sn).", "Magnetism: no moments. No lower state came from starting with parallel or opposed spins.", "Band gap (vdW-DF-cx): none, so it is a metal. The density of states at the Fermi level, averaged over about 0.1 eV, is 0.41 per eV per atom."]}, "run_times": {"this_calculation": ["The learned potential PET-OMat, first guess at the structure, which DFT may not use (4 atoms): 7 s on 4 vCPUs (Intel Xeon).", "VASP, vdW-DF-cx single point, 8 runs (light settings): from 13 s (4 atoms, 432 k-points) to 2.3 min (4 atoms, 5×5×5 k-mesh, spin-polarised) on 16 vCPUs, summing to 7.7 min.", "The learned potential PET-OMat, finite-difference Hessian to precondition DFT's relaxation, 2 runs (4 atoms): 8 to 9 s each on 4 vCPUs (Intel Xeon).", "VASP, vdW-DF-cx relaxation, 2 runs (4 atoms): 62 s (7×7×7 k-mesh, 3 steps) and 2.9 min (2,000 k-points, 4 steps) on 16 vCPUs.", "VASP, vdW-DF-cx single point with band energies (4 atoms, 9×9×9 k-mesh, bands at 83 k-points): 61 s on 16 vCPUs (AMD EPYC).", "Together these used 3.4 vCPU-hours."]}}